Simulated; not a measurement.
{"film": "amorphous In–Ga–Zn oxide (In:Ga:Zn = 4:1:1)", "defect": "one added H", "method": "Plane-wave PAW DFT in VASP 6.6.1, with the potentials In_d, Ga_d_GW, Zn, O and H, at 450 eV, in a periodic amorphous cell of about 72 metal atoms, made self-consistent at the one k-point (¼, ¼, ¼). Each run begins with a rough one in PBEsol, which in a charged cell gives a BRMIX warning, as it starts from neutral atoms. Every run is a single point at a structure that r²SCAN relaxed in our DFT code, in a cell that a learned potential had quenched. A defect's structure is a minimum from a search about one site. It needn't be the lowest there, nor its charge the stable one. The cell has one defect for about 100 O, and a uniform background cancels any charge. Its O are matched to the perfect film's by the least movement, which also names any vacant site, and a distance from the defect is from the nearest of that site and its H. r²SCAN and LAK are meta-GGAs, and HSE06 is a screened hybrid. A quadrupole coupling, as NMR sees it, is C_Q = eQV_zz/h, where V_zz is the largest principal value in size of the electric field gradient at the nucleus, with the atoms at rest and no spin. η is that tensor's asymmetry, from 0 to 1, and near 1 the sign of C_Q means little. Q is 2.85783 for ²H, −25.58 for ¹⁷O, 772 for ¹¹⁵In, 107 for ⁷¹Ga and 122 for ⁶⁷Zn, in mb (Pyykkö, Mol. Phys. 116, 1328, 2018), the last good to 8%. The cores are frozen, so their polarisation is left out. The atoms described are any H, any hydroxyl's O, the nearest metal to any H on metal and, where electrons are trapped, the nearby metal or pair of metals whose spheres gain most s electrons in r²SCAN. Beside an H, those must also match the metals that hold the electrons in our DFT code. If that leaves no O or no metal, the most changed one is added, which is that within 4 Å whose 1s level the defect moves most, up or down. In, Ga and Zn count as bonded to O within 2.65, 2.35 and 2.5 Å, and to H within 2.45, 2.2 and 2.25, and H to O within 1.3.", "film's_making": "The film is modelled by 7 cubic, periodic and stoichiometric cells of 174 atoms, with no surface and no hydrogen of their own. A learned potential cooled each from a melt, at 10 K/ps from 1,900 to 700 K, at no pressure. 1 more of this film's cells was dropped for beginning to crystallise. r²SCAN relaxed the cells to zero pressure, though a cube keeps a shear stress of about 1 GPa, and aged them: it put a vacancy (neutral, and +2) or a proton at each O, or a hydride beside each metal atom, relaxed, undid that and relaxed again, and kept any form that was over 0.04 eV lower with no O–O or metal–metal bond. A wider search can still find lower ones. A sputtered or ALD film isn't made so, and its structure may differ.", "known_errors": "Against PySCF's r²SCAN with all electrons in 11 small molecules, the gradients at In, Ga and Zn were on average 10 to 12% too small with the usual potentials, and 2 to 4% with semicore ones, which free the next s and p shells. With either they were about 4% too small at O, and 3% too large at H. In four cells of amorphous InGaZnO₄, semicore potentials raised In's by 10%, Ga's by 9% and Zn's by 4%. No value here is corrected for that. In five defects' cells with the usual potentials, a cutoff of 600 eV or four k-points moved an element's in r²SCAN by under 1% on average. No larger cell was tried, and no second code has repeated a film.", "lab_check": "Against seven measured couplings of Zn, Ga and O in crystalline oxides and hydroxides, r²SCAN's median miss was 20%, which misses our bar of 15%, LAK's 20% and HSE06's 18%. r²SCAN's were 20 to 26% too small at three Ga, 43% at the one Zn, and up to 17% too large at three O. With semicore potentials, which we tried afterwards, its median miss was 18%. We found none at In or H, or in a film.", "series": "Quadrupole couplings: added H atoms in amorphous In–Ga–Zn oxide (In:Ga:Zn = 4:1:1)", "cell": {"name": "cell 3, site 165", "atoms_with_no_defect": "In48 Ga12 Zn12 O102", "side_Å": 13.18, "film's_density_g/cm³": 6.37}, "charge": "−1", "hydrogen_is": "H on metal", "atoms_within_4_Å_of_the_defect_or_described_below,_by_their_numbers_in_this_cell,_xyz_in_Å": "H 174: 0.00 0.00 0.00; Zn 65: -0.61 1.44 0.55; In 2: -0.92 -1.70 -0.73; Ga 53: 2.04 0.92 0.04; O 156: -1.97 -0.95 1.31; O 131: 0.88 2.40 -0.36; O 165: 1.88 0.30 1.79; O 100: 2.25 -0.22 -1.34; O 168: -1.50 -0.51 -2.23; O 143: -0.02 -2.82 0.72; O 148: -2.44 1.88 0.72; In 21: -0.45 -1.81 2.57; O 107: 0.00 2.54 2.24; O 88: -0.67 0.04 3.56; In 32: -2.56 0.78 2.53; In 45: -3.12 0.88 -1.99; O 123: -1.77 2.30 -2.50; In 12: 1.99 -3.26 0.94; In 38: 1.07 1.26 3.58; In 31: 0.02 3.31 -2.15", "about_this_form": ["This form came from a search for H on metal, which usually isn't the lowest at this charge: in r²SCAN a hydroxyl beside a metal–metal bond is often lower.", "The film doesn't go back once this defect is undone, so its changes include a lasting rearrangement."], "nuclei": [{"nucleus": "²H of atom 174", "is": "an H on metal", "neighbours_(and_how_many_O_each_metal_has)": "Zn at 1.66 Å (3 O), In at 2.07 Å (5 O); nearest O at 2.55 and 2.58 Å", "C_Q_MHz": {"r²SCAN": 0.052, "LAK": 0.054, "HSE06": 0.054}, "η": {"r²SCAN": 0.5, "LAK": 0.52, "HSE06": 0.5}}, {"nucleus": "¹⁷O of atom 88", "is": "the most changed O within 4 Å", "neighbours_(and_how_many_O_each_metal_has)": "In at 2.10 Å (5 O), In at 2.12 Å (6 O), In at 2.26 Å (6 O), In at 2.28 Å (5 O)", "from_the_defect_Å": 3.62, "in_the_perfect_film": "In at 2.06 Å (6 O), In at 2.08 Å (6 O), In at 2.11 Å (6 O)", "moved_from_there_Å": 0.16, "in_the_perfect_film_in_r²SCAN": {"C_Q_MHz": 4.45, "η": 0.74}, "C_Q_MHz": {"r²SCAN": 2.92, "LAK": 2.74, "HSE06": 3.06}, "η": {"r²SCAN": 0.3, "LAK": 0.25, "HSE06": 0.31}}, {"nucleus": "⁶⁷Zn of atom 65", "is": "the nearest metal to an H on metal", "neighbours": "O at 1.89, 1.99 and 2.11 Å; H at 1.66 Å; nearest metal Ga at 2.74 Å", "from_the_defect_Å": 1.66, "in_the_perfect_film": "O at 1.92, 2.01, 2.06 and 2.08 Å; nearest metal Ga at 3.00 Å", "moved_from_there_Å": 0.55, "in_the_perfect_film_in_r²SCAN": {"C_Q_MHz": 23.4, "η": 0.27}, "C_Q_MHz": {"r²SCAN": 31.5, "LAK": 32.1, "HSE06": 32.2}, "η": {"r²SCAN": 0.79, "LAK": 0.77, "HSE06": 0.81}}], "other_atoms_within_4_Å": {"columns": "the atom (and its neighbours), its distance from the defect in Å, C_Q in MHz in the perfect film in r²SCAN, the same here in r²SCAN, LAK and HSE06, and η here in r²SCAN", "rows": ["In 2 (5 O and 1 H, was 5 O) 2.07 -387 -430 -428 -456 0.69", "Ga 53 (4 O) 2.24 -16.0 -18.5 -18.7 -19.2 0.75", "O 156 (In4, was In3Zn) 2.55 2.11 2.98 2.82 3.14 0.74", "O 131 (In2GaZn) 2.58 -2.93 -3.27 -3.12 -3.46 0.34", "O 165 (In2Ga, was In3Ga) 2.61 -3.59 4.59 -4.34 4.81 0.99", "O 100 (In2Ga) 2.63 -3.54 4.35 4.04 4.57 0.78", "O 168 (In3) 2.73 5.43 5.98 5.54 6.30 0.58", "O 143 (In3) 2.92 3.44 3.29 2.98 3.52 0.59", "O 148 (InZn2) 3.17 -4.03 3.58 3.41 3.74 0.77", "In 21 (5 O, was 6 O) 3.18 245 199 198 209 0.43", "O 107 (In2Zn2) 3.39 -1.33 -1.24 -1.17 -1.28 0.30", "In 32 (5 O) 3.68 -290 -145 -143 -153 0.84", "In 45 (5 O) 3.81 -380 -388 -387 -411 0.40", "O 123 (In3) 3.83 4.72 5.55 5.17 5.84 0.58", "In 12 (5 O) 3.93 224 225 224 236 0.72", "In 38 (6 O) 3.94 92 91 90 95 0.19", "In 31 (6 O) 3.95 -169 -133 -132 -139 0.49"]}, "run_times": ["r²SCAN ground state, with core levels and field gradients, in VASP, 2 runs (174 to 175 atoms): 437 to 561 s each on 16 vCPUs (AMD EPYC).", "LAK ground state, with core levels and field gradients, in VASP (175 atoms): 1,111 s on 16 vCPUs (Intel Xeon).", "HSE06 ground state, with core levels and field gradients, in VASP (175 atoms): 2,745 s on 16 vCPUs (AMD EPYC)."]}